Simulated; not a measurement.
{"formula": "ScNb5C5", "space_group": "C2/m", "property": "relaxed structure and formation energy", "method": {"name": "r²SCAN", "program": "dft", "known_error": "On alloys and other crystals with few anions or none in our tests, it missed measured formation enthalpies by 0.05 eV per atom and volumes by 1.5% on average. Its competing phases and elements may have used any of our builds. Put on one zero, their energies agreed within 0.13 meV per atom in nine of ten, but about one magnetic run in fifty ended in another state."}, "notes": ["A learned potential took the relaxation's first steps, and DFT finished it. No distortion of lower symmetry was looked for, except any that an order of spins or orbitals brings, so the crystal may be unstable against one.", "The hull is built from a list of measured and predicted phases of these elements, in the same method. Most of those were relaxed by a learned potential and then loosely by DFT, which in a few left the potential's cell as it was.", "In our tests the cohesive energies of 22 transition metals missed by 0.4 eV per atom on average, and a compound carries its elements' errors in proportion.", "The states at the Fermi level are averaged over about 0.1 eV.", "A label such as Nb1 counts that element's sites, in the structure's order.", "The formation energy is relative to hcp Sc (ferromagnetic in r²SCAN, unlike the real metal; the moments lower that metal by about 40 meV per Sc atom), bcc Nb and graphite.", "Our list of phases has no other structure of this formula, so none was compared."], "structure": {"cell": {"a": 9.977, "b": 4.514, "c": 6.319, "beta": 108.59}, "sites": [["Sc", "2a", 0, 0, 0], ["Nb", "2c", 0, 0, 0.5], ["Nb", "4i", 0.3281, 0, 0.6699], ["Nb", "4i", 0.3298, 0, 0.1581], ["C", "2b", 0, 0.5, 0], ["C", "4i", 0.1679, 0, 0.3396], ["C", "4i", 0.1713, 0, 0.8315]], "relaxed_in": "r²SCAN", "before_relaxation": {"source": "a calculated one from the Alexandria database", "space_group": "C2/m", "cell": {"a": 10.032, "b": 4.526, "c": 6.355, "beta": 108.65}, "sites": [["Sc", "2a", 0, 0, 0], ["Nb", "2c", 0, 0, 0.5], ["Nb", "4i", 0.3272, 0, 0.6697], ["Nb", "4i", 0.3293, 0, 0.1582], ["C", "2b", 0, 0.5, 0], ["C", "4i", 0.1674, 0, 0.3388], ["C", "4i", 0.1701, 0, 0.8318]]}}, "values": {"formation_energy_eV_per_atom": -0.698, "energy_above_hull_meV_per_atom": 40, "cohesive_energy_eV_per_atom": 7.45, "band_gap_eV": 0.0, "states_at_fermi_level_per_eV_per_atom": 0.33, "unenhanced_sommerfeld_coefficient_mJ_per_K2_per_mol_of_atoms": 0.78, "density_g_per_cm3": 7.01, "volume_Å3_per_atom": 12.26, "magnetic_order": "none", "dimensions_of_bonding": 3, "is_polar": false, "nearest_neighbours_Å": {"Nb–C": 2.12, "Sc–C": 2.26}, "neighbours": {"Sc": "6 C (4 at 2.26 and 2 at 2.28 Å) and 12 Nb at 3.12 to 3.18 Å [ScC₆ octahedron]", "Nb1": "4 C (2 at 2.22 and 2 at 2.24 Å), 10 Nb (2 at 3.10, 4 at 3.21 and 4 at 3.22 Å) and 2 Sc at 3.16 Å", "Nb2": "5 C at 2.12 to 2.26 Å, 10 Nb at 3.08 to 3.24 Å and 2 Sc at 3.18 Å", "Nb3": "5 C (1 at 2.16, 1 at 2.23 and 3 at 2.26 Å), 9 Nb at 3.08 to 3.24 Å and 3 Sc (1 at 3.12 and 2 at 3.17 Å)", "C1": "4 Nb (2 at 2.23 and 2 at 2.24 Å) and 2 Sc at 2.26 Å", "C2": "5 Nb (1 at 2.19, 1 at 2.22 and 3 at 2.26 Å) and 1 Sc at 2.26 Å", "C3": "5 Nb at 2.12 to 2.26 Å and 1 Sc at 2.28 Å"}, "lowest_mixture_of_other_formulas": [{"formula": "Sc2Nb4C5", "space_group": "P-1", "share_of_atoms": 0.5, "formation_energy_eV_per_atom": -0.774, "structure_is_from": "our own calculations"}, {"formula": "Nb6C5", "space_group": "P3_112", "share_of_atoms": 0.5, "formation_energy_eV_per_atom": -0.702, "structure_is_by_analogy": true}], "energy_above_that_mixture_meV_per_atom": 40}, "notes_on_the_results": {"notes": ["Through its 6 C, Sc shares edges with 12 Nb, and corners with 2 Sc (Sc–C–Sc 180°) and 4 Nb. Through its 4 C, Nb1 shares edges with 2 Sc and 2 Nb, and corners with 12 Nb (Nb–C–Nb 91 to 178°). Through its 5 C, Nb2 shares edges with 2 Sc and 6 Nb, and corners with 2 Sc and 7 Nb (Nb–C–Nb 92 to 180°). Through its 5 C, Nb3 shares edges with 3 Sc and 5 Nb, and corners with 9 Nb (Nb–C–Nb 91 to 180°).", "No lower state came from starting with parallel or opposed spins. The first, coarse run had moments, which died in the relaxation."]}, "run_times": {"relaxation_and_ground_state": ["The learned potential PET-MAD, first guess at the structure, which DFT may not use (11 atoms): 8 s on 4 vCPUs (AMD EPYC).", "r²SCAN single point, 3 runs (11 atoms): from 11 s (240 k-points, light settings) to 13 s (288 k-points, light settings) on 4 vCPUs (AMD EPYC), summing to 37 s.", "r²SCAN single point, 8 runs: from 7 s (11 atoms, 240 k-points, spin-polarised, light settings) to 19 s (22 atoms, 144 k-points, spin-polarised, light settings) on 16 vCPUs (AMD EPYC), summing to 91 s.", "r²SCAN relaxation, 2 runs (11 atoms, 288 k-points, spin-polarised, 5 steps): 16 to 17 s each on 16 vCPUs (AMD EPYC).", "r²SCAN single point with band energies (11 atoms, 336 k-points, bands at 463 k-points): 10 s on 16 vCPUs (AMD EPYC).", "Together these used 39 vCPU-minutes."]}}